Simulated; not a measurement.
{"formula": "Ni4RuGa5", "space_group": "P4/mmm", "property": "Bader charges", "method": {"name": "r²SCAN, with Bader's analysis of the density", "program": "our DFT code", "known_error": "In our tests on over 100 crystals, our DFT code's and VASP's mean charges of an element differed by 0.01 e in the median, and by about 0.3 e at most, in perchlorates, where our DFT code's match a calculation with all the electrons."}, "notes": ["Sites are numbered by element in the order of the structure's list, and are given only where an element's atoms differ by 0.05 e or more.", "A Bader charge is not an oxidation state: in a salt it's usually smaller, and in an alloy it also counts how the atoms share the space.", "Our own script averages the atoms' charges, and gives any maximum of the density on a bond between two like atoms of a non-metal or metalloid to those atoms.", "Electrons between the atoms, as in an electride, count as an atom's unless the density has a maximum there."], "structure": {"cell": {"a": 2.952, "c": 14.088}, "sites": [["Ni", "2g", 0, 0, 0.2057], ["Ni", "2g", 0, 0, 0.4006], ["Ru", "1a", 0, 0, 0], ["Ga", "1d", 0.5, 0.5, 0.5], ["Ga", "2h", 0.5, 0.5, 0.1049], ["Ga", "2h", 0.5, 0.5, 0.3035]], "relaxed_in": "r²SCAN", "starting_structure": "a calculated one from the Alexandria database"}, "values": {"mean_charges_e": {"Ni": -0.33, "Ru": -0.64, "Ga": 0.39}, "charges_of_unlike_sites_e": {"Ga1": 0.33, "Ga2": 0.48, "Ga3": 0.34}, "mean_basin_volumes_Å3": {"Ni": 12.2, "Ru": 15.8, "Ga": 11.7}}, "ground_state": {"method": "r²SCAN", "program": "our DFT code", "energy_above_hull_meV_per_atom": 45, "magnetic_order": "none"}, "run_times": {"this_property": ["Our DFT code, r²SCAN single point with Bader charges (10 atoms, 864 k-points): 42 s on 4 vCPUs (AMD EPYC)."]}}